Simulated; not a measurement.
{"step": "RuCl2(CO)3* → RuCl(CO)3* + Cl*", "face": "RuAl(110)", "about": "Part of a network of reactions for the thermal atomic layer deposition of RuAl on itself. The slab was cut from the crystal at rev-vdW-DF2's lattice (a = 2.993 Å), and is 6.3 Å thick, with its lowest 50% of atoms held and Al and Ru outermost. In rev-vdW-DF2 its surface energy is 42% above that of the lowest face that was tried, (100), at chemical potentials midway between those of the film's equilibria with its two neighbouring solids. In rev-vdW-DF2's tests of this slab with Cl, CO and an adatom, a finer k-mesh than the energies' moved an energy of adsorption by up to 0.007 eV (0.4%), a wider cell (where the site was the same) by 0.01 eV (0.6%), and more held layers by 0.05 eV (2.7%), where the percentages are of those energies' mean size. The clean slab has no moment in rev-vdW-DF2, but r²SCAN+rVV10 has a magnetic state that is 1 meV an atom lower, which isn't used.", "method": "Plane-wave PAW DFT in our DFT code. rev-vdW-DF2 made the structures and vibrations, from starts that learned potentials proposed, and r²SCAN+rVV10, optB88-vdW and RPBE are single points on those structures. optB88-vdW is close kin to rev-vdW-DF2, so their agreement shows little, and RPBE has no dispersion, so it binds large fragments too weakly. A star marks what is adsorbed. Each fragment is alone in its cell on a clean face, where a film that grows is crowded and rough. Energies are electronic, with no zero-point energy unless they say so. The slab is Al32Ru32, with its lowest 32 atoms held, in a cell of 1.01 nm² by 25 Å, with a dipole correction. Its k-mesh is 2×2 shifted for structures and 3×3 for energies, which are extrapolated from a Gaussian smearing of 0.2 eV. Each energy had a search for lower electronic states. rev-vdW-DF2's also tested for a magnet, and the other methods have spin only where it found one. Wavenumbers are with the slab held still, so by the reduced mass the stretch of a bond to one of its atoms is too low, by up to about half where that atom is much the lighter. Reactants and products are each at their lowest found, and apart, from runs that aren't among those timed here. For a metal complex that any cycle doses, a whole silane, H2, O2, O3 and N2O, that is only among the forms in which it lands from the gas. Free molecules and solids were relaxed in rev-vdW-DF2 too, in cells and meshes of their own, and each method has one cutoff for them and the slab. Atoms count as bonded within 1.22 times the sum of their covalent radii plus 0.1 Å, and hollows of different stacking aren't told apart.", "search": "The learned potential PET-MAD began 18 scans and 40 guesses with the bonds half made, and refined the lowest, which it also tried at 24 other places. Another learned potential climbed from 32 copies of the lowest tops. DFT tried 4 of the lowest paths, and a lower one may exist. Moves between sites and conformers are taken to be faster than the step. One calculator jumped between all these structures, which is the likely cause of any warning on its trajectory's energy.", "known_errors": ["Against 15 barriers of small molecules on Ru, Rh, Ir and NiAl, derived from measurements (three are those of functionals that match molecular beams, one of them RPBE), the mean absolute error was 0.41 eV (46% of the mean size) in rev-vdW-DF2, 0.50 (55%) in r²SCAN+rVV10, 0.35 (39%) in optB88-vdW and 0.16 (18%) in RPBE. On average rev-vdW-DF2 put the 7 from the gas 0.56 eV (77%) too low, the 5 splittings on the surface 0.29 eV (31%) too low and the 3 recombinations 0.28 eV (22%) too high. In rev-vdW-DF2, 29 differences between them of over 0.2 eV (0.87 on average) were 58% off, and 86% had the right sign. So rev-vdW-DF2 missed our pass mark (0.2 eV and 25%, with differences under 50% off and 85% right in sign). RPBE met it. Trends between faces are barely tested. No measured case had a halogen, a precursor or a large ligand, or was on Mo or a silicide.", "In all 26 whole reactions that were checked against tabulated enthalpies (of metal halides, carbonyls and RuO₄), all four methods put the way from the gaseous precursor to the film too far uphill, by a mean 1.6 to 1.9 eV a molecule (47% to 57% of the mean size). Their spread doesn't show this error, and how it's shared among the steps is unknown.", "A random 162 steps were searched again on PET-MAD alone, about three times as hard and from another seed. In rev-vdW-DF2 its top was over 0.1 eV lower (about 14% of a typical barrier) in 24, and that much higher in 11. Only 10 of the lower ones were converged saddles that lead to the products, and those were at most 0.5 eV lower.", "As a test of the program alone, VASP made r²SCAN+rVV10 single points on the same structures for 1099 steps of smaller fragments without spin. Its barriers differed from our DFT code's by a mean 0.004 eV (0.6% of their mean size), and by at most 0.03."], "outcome": "The top is a saddle that was converged on DFT's forces, with a negative curvature along its mode. DFT relaxations from its two sides gave the structures before and after it. Those could stop at 0.05 eV/Å, so either may be a shelf and no true minimum.", "top_above_the_reactants_eV": {"rev-vdW-DF2": 0.1, "r²SCAN+rVV10": 0.07, "optB88-vdW": 0.14, "RPBE": 0.13, "range": "0.07 eV, 64% of their mean size (0.07 eV without RPBE)"}, "top_above_the_free_molecule_eV": {"rev-vdW-DF2": -4.79, "r²SCAN+rVV10": -5.48, "optB88-vdW": -4.52, "RPBE": -2.57, "range": "2.91 eV, 67% of their mean size (0.96 eV without RPBE)", "signs": "agree"}, "reaction_energy_eV": {"rev-vdW-DF2": -0.77, "r²SCAN+rVV10": -0.86, "optB88-vdW": -0.69, "RPBE": -0.5, "range": "0.36 eV, 51% of their mean size (0.17 eV without RPBE)", "signs": "agree"}, "rates": {"about": "By transition-state theory, at kT/h over the highest in free energy of the top and the two sides, with no tunnelling, diffusion or count of equivalent paths. Where two fragments meet, a constant is per site, and is to be multiplied by both coverages. The adsorbate's atoms vibrate harmonically on a rigid slab, with imaginary modes and those under 50 cm⁻¹ raised to that, which understates the entropy of what is loosely bound.", "°C": [200, 300, 400], "forward": {"rev-vdW-DF2_zero_point_change_to_the_top_eV": -0.02, "rev-vdW-DF2_prefactor_over_the_top_at_300_°C_per_s": "8.6e+11", "log10_rate_constant_per_s": {"rev-vdW-DF2": [11.0, 11.2, 11.3], "r²SCAN+rVV10": [11.4, 11.5, 11.5], "optB88-vdW": [10.7, 10.9, 11.0], "RPBE": [10.8, 11.0, 11.1], "range": [0.7, 0.6, 0.5], "range_without_RPBE": [0.7, 0.6, 0.5]}}, "backward": {"rev-vdW-DF2_zero_point_change_to_the_top_eV": 0.0, "rev-vdW-DF2_prefactor_over_the_top_at_300_°C_per_s": "6.0e+12", "log10_rate_constant_per_s": {"rev-vdW-DF2": [3.5, 5.1, 6.3], "r²SCAN+rVV10": [2.9, 4.6, 5.8], "optB88-vdW": [4.0, 5.5, 6.6], "RPBE": [6.1, 7.3, 8.1], "range": [3.2, 2.7, 2.3], "range_without_RPBE": [1.1, 0.9, 0.8]}}, "from_the_gas": {"about": "Of an ideal gas that is trapped at every collision, and then either leaves or takes this step, on 15 sites a nm².", "collisions_per_site_and_s_at_10_Pa": [5000.0, 4600.0, 4200.0], "log10_chance_per_collision": {"rev-vdW-DF2": [0.0, 0.0, 0.0], "r²SCAN+rVV10": [0.0, 0.0, 0.0], "optB88-vdW": [0.0, 0.0, 0.0], "RPBE": [0.0, 0.0, 0.0], "range": [0.0, 0.0, 0.0], "range_without_RPBE": [0.0, 0.0, 0.0]}}}, "in_rev-vdW-DF2": {"apart": {"RuCl2(CO)3*": "Ru to 2 Al and 2 Ru; C to 1 Al and 2 Ru (×2); O to 1 Ru (×2); Cl to 2 Ru (×2)", "RuCl(CO)3*": "Ru to 2 Al and 2 Ru; C to 1 Al and 2 Ru (×3); O to 1 Ru (×2); Cl to 2 Ru", "Cl*": "Cl to 1 Al and 2 Ru"}, "along_the_path": {"before": {"eV_against_the_top_on_the_structures_mesh": -0.06, "parting_Ru1–Cl9_Å": 2.71, "bonded": "Ru to 2 Al and 2 Ru; C to 1 Al and 2 Ru (×3); O to 1 Ru (×2); Cl to 2 Ru"}, "top": {"eV_against_the_top_on_the_structures_mesh": 0.0, "parting_Ru1–Cl9_Å": 3.21, "bonded": "Ru to 2 Al and 2 Ru; C to 1 Al and 2 Ru (×3); O to 1 Ru (×2); Cl to 1 Al and 2 Ru"}, "after": {"eV_against_the_top_on_the_structures_mesh": -0.07, "parting_Ru1–Cl9_Å": 3.67, "bonded": "Ru to 2 Al and 2 Ru; C to 1 Al and 2 Ru (×3); O to 1 Ru (×2); Cl to 1 Al and 2 Ru"}}, "at_the_top": {"bonds_to_the_slab_Å": {"Ru1–Al(s)": [2.64, 2.65], "Ru1–Ru(s)": [2.72, 2.92], "C2–Ru(s)": [2.08, 2.22], "C2–Al(s)": [2.33], "O3–Ru(s)": [2.25], "C4–Ru(s)": [1.99, 2.05], "C4–Al(s)": [2.42], "C6–Ru(s)": [2.13, 2.26], "C6–Al(s)": [2.33], "O7–Ru(s)": [2.23], "Cl9–Ru(s)": [2.44, 2.52], "Cl9–Al(s)": [2.68]}, "own_bonds_Å": {"Ru1–C2": 1.99, "C2–O3": 1.24, "Ru1–O5": 2.29, "C4–O5": 1.23, "Ru1–C6": 2.0, "C6–O7": 1.23, "Ru1–Cl8": 2.28}, "bader_charge_e": -2.53, "bader_charges_e": {"Ru1": 0.39, "C2": 0.34, "O3": -1.03, "C4": 0.41, "O5": -1.06, "C6": 0.36, "O7": -1.04, "Cl8": -0.4, "Cl9": -0.51}, "work_function_eV": {"clean": 4.91, "with_it": 6.16}, "d_band_centre_of_the_bonded_atoms_when_clean_eV": -0.83, "largest_move_of_a_slab_atom_Å": 0.21, "wavenumbers_cm-1": "55i 43 87 119 134 136 147 148 164 194 229 239 269 287 325 344 360 376 386 393 400 428 447 557 1474 1505 1530", "structure_Å": "Ru1 0.00 0.00 2.01; C2 -1.91 -0.33 1.57; O3 -2.83 -0.83 2.24; C4 0.72 -2.42 1.45; O5 0.48 -2.15 2.63; C6 -0.26 1.94 1.62; O7 -0.09 3.00 2.23; Cl8 -0.10 0.45 4.25; Cl9 3.20 -0.24 2.02; Al(s) 1.07 1.14 -0.11; Al(s) -0.73 -1.34 -0.15; Ru(s) -1.61 1.18 0.17; Ru(s) 1.85 -1.29 0.16; Ru(s) -3.28 -1.23 0.07; Ru(s) 0.18 -3.73 0.07; Ru(s) 0.13 3.53 0.07; Al(s) 4.52 -1.35 -0.03; Ru(s) 3.61 1.11 0.03"}}, "doubts": ["Some of these results are doubtful; see the notes after them."], "notes_on_the_results": {"doubts": ["On PET-MAD the molecule broke as it landed in 49 of 112 tries, so it probably also has a faster way to split than this one."]}, "run_times": ["a search for a fragment's poses with the learned potential PET-MAD (73 atoms): 863 s on 16 vCPUs (AMD EPYC).", "a search for a step's saddles with the learned potential PET-MAD (73 atoms): 385 s on 16 vCPUs (Intel Xeon).", "rev-vdW-DF2 search for a saddle and its ends in our DFT code, with the learned potential PET-MAD choosing the steps, 2 runs (73 atoms): 312 to 563 s each on 16 vCPUs (Intel Xeon).", "rev-vdW-DF2 relaxation of a slab in our DFT code (64 atoms): 22 s on 16 vCPUs (AMD EPYC).", "rev-vdW-DF2 single point on a slab in our DFT code, with a search for lower electronic states, 3 runs (64 to 73 atoms): 15 to 615 s each on 16 vCPUs (AMD EPYC, Intel Xeon).", "r²SCAN+rVV10 single point on a slab in our DFT code, with a search for lower electronic states, 2 runs (64 to 73 atoms): 161 to 202 s each on 16 vCPUs (AMD EPYC, Intel Xeon).", "optB88-vdW single point on a slab in our DFT code, with a search for lower electronic states, 2 runs (64 to 73 atoms): 29 to 30 s each on 16 vCPUs (AMD EPYC).", "RPBE single point on a slab in our DFT code, with a search for lower electronic states, 2 runs (64 to 73 atoms): 24 to 56 s each on 16 vCPUs (AMD EPYC, Intel Xeon).", "searches for saddles and their ends with a learned potential, and not DFT (73 atoms): 33 s on one shared H100.", "rev-vdW-DF2 force constants of an adsorbate by finite differences in our DFT code, 2 runs (73 atoms): 450 to 617 s each on 16 vCPUs (AMD EPYC, Intel Xeon)."]}